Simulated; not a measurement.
{"film": "amorphous In–Ga–Zn oxide (In:Ga:Zn = 1:1:2)", "defect": "one H in an oxygen vacancy", "method": "Plane-wave PAW DFT in VASP 6.6.1, with the potentials In_d, Ga_d_GW, Zn, O and H, at 450 eV, in a periodic amorphous cell of about 72 metal atoms, made self-consistent at the one k-point (¼, ¼, ¼). Each run begins with a rough one in PBEsol, which in a charged cell gives a BRMIX warning, as it starts from neutral atoms. Every run is a single point at a structure that r²SCAN relaxed in our DFT code, in a cell that a learned potential had quenched. A defect's structure is a minimum from a search about one site. It needn't be the lowest there, nor its charge the stable one. The cell has one defect for about 100 O, and a uniform background cancels any charge. Its O are matched to the perfect film's by the least movement, which also names any vacant site, and a distance from the defect is from the nearest of that site and its H. r²SCAN and LAK are meta-GGAs, and HSE06 is a screened hybrid. A quadrupole coupling, as NMR sees it, is C_Q = eQV_zz/h, where V_zz is the largest principal value in size of the electric field gradient at the nucleus, with the atoms at rest and no spin. η is that tensor's asymmetry, from 0 to 1, and near 1 the sign of C_Q means little. Q is 2.85783 for ²H, −25.58 for ¹⁷O, 772 for ¹¹⁵In, 107 for ⁷¹Ga and 122 for ⁶⁷Zn, in mb (Pyykkö, Mol. Phys. 116, 1328, 2018), the last good to 8%. The cores are frozen, so their polarisation is left out. The atoms described are any H, any hydroxyl's O, the nearest metal to any H on metal and, where electrons are trapped, the nearby metal or pair of metals whose spheres gain most s electrons in r²SCAN. Beside an H, those must also match the metals that hold the electrons in our DFT code. If that leaves no O or no metal, the most changed one is added, which is that within 4 Å whose 1s level the defect moves most, up or down. In, Ga and Zn count as bonded to O within 2.65, 2.35 and 2.5 Å, and to H within 2.45, 2.2 and 2.25, and H to O within 1.3.", "film's_making": "The film is modelled by 8 cubic, periodic and stoichiometric cells of 162 atoms, with no surface and no hydrogen of their own. A learned potential cooled each from a melt, at 30 K/ps from 1,900 to 700 K, at no pressure. Most compositions were cooled more slowly, but those like this one then tend to crystallise. r²SCAN relaxed the cells to zero pressure, though a cube keeps a shear stress of about 1 GPa, and aged them: it put a vacancy (neutral, and +2) or a proton at each O, or a hydride beside each metal atom, relaxed, undid that and relaxed again, and kept any form that was over 0.04 eV lower with no O–O or metal–metal bond. A wider search can still find lower ones. A sputtered or ALD film isn't made so, and its structure may differ.", "known_errors": "Against PySCF's r²SCAN with all electrons in 11 small molecules, the gradients at In, Ga and Zn were on average 10 to 12% too small with the usual potentials, and 2 to 4% with semicore ones, which free the next s and p shells. With either they were about 4% too small at O, and 3% too large at H. In four cells of amorphous InGaZnO₄, semicore potentials raised In's by 10%, Ga's by 9% and Zn's by 4%. No value here is corrected for that. In five defects' cells with the usual potentials, a cutoff of 600 eV or four k-points moved an element's in r²SCAN by under 1% on average. No larger cell was tried, and no second code has repeated a film.", "lab_check": "Against seven measured couplings of Zn, Ga and O in crystalline oxides and hydroxides, r²SCAN's median miss was 20%, which misses our bar of 15%, LAK's 20% and HSE06's 18%. r²SCAN's were 20 to 26% too small at three Ga, 43% at the one Zn, and up to 17% too large at three O. With semicore potentials, which we tried afterwards, its median miss was 18%. We found none at In or H, or in a film.", "series": "Quadrupole couplings: single H atoms in oxygen vacancies in amorphous In–Ga–Zn oxide (In:Ga:Zn = 1:1:2)", "cell": {"name": "cell 3, site 122", "atoms_with_no_defect": "In18 Ga18 Zn36 O90", "side_Å": 12.61, "film's_density_g/cm³": 5.67}, "charge": "−1", "hydrogen_is": "H on metal", "metals_about_the_vacant_site_in_the_perfect_film": "InGaZn2", "atoms_within_4_Å_of_the_defect_or_described_below,_by_their_numbers_in_this_cell,_xyz_in_Å": "the vacant site: -0.95 -2.47 -1.55; H 161: 0.00 0.00 0.00; Zn 62: 1.32 -0.38 0.90; In 17: -0.26 -4.02 -1.64; Ga 31: -0.51 0.13 -1.95; In 15: -1.22 -2.38 0.51; Zn 64: -2.97 -2.08 -2.28; Zn 51: -0.97 0.39 2.10; O 154: -0.62 1.88 -1.35; O 94: -2.22 -0.40 -1.40; O 79: 0.41 -3.48 -3.55; O 149: 0.43 -1.84 1.85; O 112: 0.98 -0.77 -2.41; O 132: -3.42 -2.67 -0.37; O 72: 0.89 0.69 2.55; O 139: -2.87 -3.85 -3.09; O 138: -2.37 -0.91 1.59; O 140: 2.83 -1.01 -0.05; Zn 46: 2.61 0.18 -1.71; In 2: -2.52 1.83 -0.48; O 85: -1.68 -5.52 -0.89; Zn 68: 0.86 -1.72 -4.10; O 88: -1.98 1.98 1.68; Zn 60: 0.95 3.02 -0.97; O 155: 1.86 -4.51 -1.25; O 114: 1.03 3.27 0.99; O 111: 2.53 2.09 -1.52; O 110: -3.41 -1.04 -3.91; Zn 55: 2.58 -2.96 -0.28; O 81: -1.15 -3.94 2.03; Zn 37: -0.87 3.58 1.27; Zn 54: 0.86 -0.74 3.84", "about_this_form": ["A wider search in r²SCAN has since found a lower form at this site and charge.", "Its H is bonded as at charge +1, and metals nearby trap the two further electrons. Except in Ga-rich films with no In, such forms nearly always lie over their site's form at +1 in HSE06, even with the Fermi level at the conduction edge.", "The film doesn't go back once this defect is undone, so its changes include a lasting rearrangement."], "nuclei": [{"nucleus": "²H of atom 161", "is": "an H on metal", "neighbours_(and_how_many_O_each_metal_has)": "Zn at 1.64 Å (3 O), Ga at 2.02 Å (4 O); nearest O at 2.39 and 2.65 Å", "C_Q_MHz": {"r²SCAN": 0.057, "LAK": 0.059, "HSE06": 0.059}, "η": {"r²SCAN": 0.23, "LAK": 0.23, "HSE06": 0.25}}, {"nucleus": "¹⁷O of atom 81", "is": "the most changed O within 4 Å", "neighbours_(and_how_many_O_each_metal_has)": "Ga at 1.88 Å (5 O), In at 2.04 Å (5 O), In at 2.18 Å (4 O)", "from_the_defect_Å": 3.87, "in_the_perfect_film": "Ga at 1.86 Å (4 O), In at 2.08 Å (5 O), In at 2.09 Å (5 O)", "moved_from_there_Å": 0.27, "in_the_perfect_film_in_r²SCAN": {"C_Q_MHz": 5.33, "η": 0.29}, "C_Q_MHz": {"r²SCAN": 3.45, "LAK": 3.14, "HSE06": 3.69}, "η": {"r²SCAN": 0.57, "LAK": 0.61, "HSE06": 0.55}}, {"nucleus": "⁶⁷Zn of atom 62", "is": "the nearest metal to an H on metal", "neighbours": "O at 1.90, 1.96 and 2.00 Å; H at 1.64 Å; nearest metal Zn at 2.70 Å", "from_the_defect_Å": 1.64, "in_the_perfect_film": "O at 1.90, 1.95, 1.96 and 2.12 Å; nearest metal Zn at 2.86 Å", "moved_from_there_Å": 0.68, "in_the_perfect_film_in_r²SCAN": {"C_Q_MHz": -23.7, "η": 0.51}, "C_Q_MHz": {"r²SCAN": -17.1, "LAK": -17.3, "HSE06": -17.8}, "η": {"r²SCAN": 0.85, "LAK": 0.86, "HSE06": 0.85}}, {"nucleus": "¹¹⁵In of atom 17", "is": "a metal with a share of the trapped electrons", "neighbours": "O at 2.10, 2.20 and 2.21 Å; nearest metal In at 2.86 Å", "from_the_defect_Å": 1.7, "in_the_perfect_film": "O at 2.07, 2.10, 2.13, 2.15 and 2.38 Å; nearest metal Ga at 3.10 Å", "moved_from_there_Å": 0.49, "s_electrons_gained_in_r²SCAN": 0.13, "in_the_perfect_film_in_r²SCAN": {"C_Q_MHz": 189, "η": 0.81}, "C_Q_MHz": {"r²SCAN": -255, "LAK": -258, "HSE06": -268}, "η": {"r²SCAN": 0.41, "LAK": 0.46, "HSE06": 0.42}}, {"nucleus": "¹¹⁵In of atom 15", "is": "a metal with a share of the trapped electrons", "neighbours": "O at 2.16, 2.18, 2.19 and 2.38 Å; nearest metal In at 2.86 Å", "from_the_defect_Å": 2.07, "in_the_perfect_film": "O at 2.08, 2.11, 2.12, 2.12 and 2.16 Å; nearest metal Ga at 2.94 Å", "moved_from_there_Å": 0.31, "s_electrons_gained_in_r²SCAN": 0.1, "in_the_perfect_film_in_r²SCAN": {"C_Q_MHz": 108, "η": 0.71}, "C_Q_MHz": {"r²SCAN": -252, "LAK": -269, "HSE06": -268}, "η": {"r²SCAN": 0.73, "LAK": 0.68, "HSE06": 0.72}}], "other_atoms_within_4_Å": {"columns": "the atom (and its neighbours), its distance from the defect in Å, C_Q in MHz in the perfect film in r²SCAN, the same here in r²SCAN, LAK and HSE06, and η here in r²SCAN", "rows": ["Ga 31 (4 O and 1 H, was 5 O) 2.02 -19.9 -28.6 -28.9 -30.1 0.89", "Zn 64 (4 O, was 5 O) 2.18 22.8 42.6 43.6 42.7 0.15", "Zn 51 (4 O) 2.35 29.5 29.9 30.3 30.2 0.55", "O 154 (InGaZn2) 2.39 3.58 3.22 3.05 3.33 0.35", "O 94 (InGaZn, was In2GaZn) 2.43 3.90 4.44 4.30 4.58 0.54", "O 79 (InGaZn, was In2GaZn) 2.63 1.27 3.44 3.08 3.69 0.91", "O 149 (InGaZn2) 2.65 2.23 3.23 3.04 3.36 0.43", "O 112 (GaZn2) 2.71 6.21 5.33 5.06 5.47 0.41", "O 132 (In2Zn2) 2.74 -2.19 -2.75 -2.66 -2.88 0.56", "O 72 (Zn4) 2.79 -2.62 -1.35 -1.27 -1.41 0.31", "O 139 (InZn2) 2.82 3.96 4.12 3.84 4.33 0.55", "O 138 (In2GaZn) 2.99 -2.76 -2.73 -2.61 -2.89 0.52", "O 140 (GaZn3) 3.00 -1.15 1.98 1.86 2.07 0.57", "Zn 46 (4 O) 3.12 -15.1 -15.9 -16.2 -16.6 0.81", "In 2 (6 O) 3.15 -204 -268 -267 -281 0.75", "O 85 (In2Zn) 3.21 3.99 2.12 1.93 2.25 0.94", "Zn 68 (4 O) 3.22 18.9 13.8 14.1 14.2 0.28", "O 88 (InZn3) 3.26 -1.18 -0.95 -0.90 -0.91 0.80", "Zn 60 (4 O) 3.31 -16.8 17.6 18.0 18.2 0.51", "O 155 (In2Zn) 3.49 4.74 2.78 2.65 2.86 0.08", "O 114 (Zn4) 3.57 4.58 5.44 5.17 5.56 0.32", "O 111 (InZn2) 3.62 4.51 4.86 4.46 5.12 0.34", "O 110 (Ga2Zn) 3.70 4.64 4.22 3.87 4.44 0.51", "Zn 55 (4 O) 3.78 -32.2 -24.2 -24.5 -25.5 0.50", "Zn 37 (4 O) 3.90 14.0 14.8 15.1 15.1 0.82", "Zn 54 (5 O, was 4 O) 4.00 26.1 33.7 34.4 34.0 0.88"]}, "run_times": ["r²SCAN ground state, with core levels and field gradients, in VASP, 2 runs (162 atoms): 415 to 491 s each on 16 vCPUs (Intel Xeon).", "LAK ground state, with core levels and field gradients, in VASP (162 atoms): 651 s on 16 vCPUs (Intel Xeon).", "HSE06 ground state, with core levels and field gradients, in VASP (162 atoms): 3,045 s on 16 vCPUs (AMD EPYC)."]}